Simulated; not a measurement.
{"formula": "RbK2OBr", "space_group": "P4/mmm", "property": "Bader charges", "method": {"name": "r²SCAN+rVV10, with Bader's analysis of the density", "program": "our DFT code", "known_error": "In our tests on over 100 crystals, our DFT code's and VASP's mean charges of an element differed by 0.01 e in the median, and by about 0.3 e at most, in perchlorates, where our DFT code's match a calculation with all the electrons."}, "notes": ["A Bader charge is not an oxidation state: in a salt it's usually smaller, and in an alloy it also counts how the atoms share the space.", "Our own script averages the atoms' charges, and gives any maximum of the density on a bond between two like atoms of a non-metal or metalloid to those atoms."], "caution": "The crystal's structure or ground state is in some doubt; see the notes after the results.", "structure": {"cell": {"a": 5.155, "c": 5.444}, "sites": [["Rb", "1a", 0, 0, 0], ["K", "2e", 0, 0.5, 0.5], ["O", "1b", 0, 0, 0.5], ["Br", "1c", 0.5, 0.5, 0]], "relaxed_in": "r²SCAN+rVV10", "starting_structure": "a calculated one from the Alexandria database"}, "values": {"mean_charges_e": {"Rb": 0.78, "K": 0.8, "O": -1.52, "Br": -0.85}, "mean_basin_volumes_Å3": {"Rb": 28.3, "K": 22.9, "O": 20.8, "Br": 49.7}}, "ground_state": {"method": "r²SCAN+rVV10", "program": "our DFT code", "energy_above_hull_meV_per_atom": 31, "magnetic_order": "none"}, "notes_on_the_results": {"notes": ["The remaining notes are on the crystal's structure and ground state.", "At its size, the gap in r²SCAN+rVV10 is typically 20 to 40% too narrow, by our tests, and can be under half the real one."]}, "run_times": {"this_property": ["Our DFT code, r²SCAN+rVV10 single point with Bader charges (5 atoms, 250 k-points): 11 s on 4 vCPUs (Intel Xeon)."]}}